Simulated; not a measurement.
{"formula": "ZrNiAl3", "space_group": "Pnma", "property": "plasma frequency and Fermi velocity", "method": {"name": "r²SCAN", "program": "The DFT code and BoltzTraP2 26.3.1", "known_error": "In our tests on 28 metals, its plasma frequencies missed the measured ones by 13% in the median and were mostly too high, most of all in the magnets Fe and FeSn, at 1.7 and 2.6 times the measured."}, "notes": ["BoltzTraP2 interpolated the bands from 315 irreducible k-points. The sums over the Fermi surface are at 300 K, without spin–orbit coupling. The plasma frequency is Drude's, unscreened. All electrons are taken to have one mean free path λ, which isn't calculated. Correlations that make electrons heavier are left out."], "values": {"plasma_frequency_eV": 3.11, "rms_fermi_velocity_1e5_m_per_s": 3.76, "resistivity_times_mean_free_path_1e-16_ohm_m2": 20.1, "lowest_plasma_frequency_eV": 2.21, "highest_plasma_frequency_eV": 4.28, "resistivity_times_mean_free_path_along_best_axis_1e-16_ohm_m2": 10.8, "resistivity_times_mean_free_path_along_worst_axis_1e-16_ohm_m2": 35.9}, "structure": {"cell": {"a": 7.91, "b": 3.93, "c": 10.195}, "sites": [["Zr", "4c", 0.1845, 0.25, 0.0122], ["Ni", "4c", 0.1018, 0.25, 0.3528], ["Al", "4c", 0.0586, 0.25, 0.5817], ["Al", "4c", 0.3586, 0.25, 0.7166], ["Al", "4c", 0.3859, 0.25, 0.2993]], "relaxed_in": "r²SCAN", "starting_structure": "a calculated one from the Alexandria database"}, "ground_state": {"method": "r²SCAN", "program": "dft", "energy_above_hull_meV_per_atom": 44, "magnetic_order": "none"}, "notes_on_the_results": {"notes": ["The plasma frequency is 4.28 eV along b, 2.41 along a and 2.21 along c, with a root mean square of 3.11. On their own k-mesh, these sums have 0.42 states per eV and atom at the Fermi level.", "The resistivity times λ is 10.8 × 10⁻¹⁶ Ω m² along b, 34.8 along a and 35.9 along c, with a harmonic mean of 20.1."]}, "run_times": {"this_property": ["r²SCAN single point with band energies, 5 runs (20 atoms, 144 k-points): from 13 s (bands at 54 k-points) to 27 s (bands at 320 k-points) on 16 vCPUs (AMD EPYC), summing to 1.8 min.", "BoltzTraP2, band interpolation and Boltzmann transport, 3 runs (20 atoms): from 4 s (8 bands, 54 irreducible k-points) to 5 s (10 bands, 315 irreducible k-points) on 4 vCPUs (AMD EPYC), summing to 13 s.", "Together these used 29 vCPU-minutes."]}}